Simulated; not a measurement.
{"formula": "Ba4Sr5Ca2", "space_group": "C2/m", "property": "a calculation that gave no result", "of": {"calculation": "the analysis of the shells"}, "method": {"name": "the analysis of the shells, for the crystal as relaxed in r²SCAN", "program": "dft"}, "caution": "The crystal's structure or ground state is in some doubt; see the notes after the results.", "structure": {"cell": {"a": 29.381, "b": 4.107, "c": 10.566, "beta": 94.03}, "sites": [["Ba", "4i", 0.226, 0, 0.82], ["Ba", "4i", 0.459, 0, 0.6436], ["Sr", "2a", 0, 0, 0], ["Sr", "4i", 0.3192, 0, 0.5348], ["Sr", "4i", 0.3702, 0, 0.9425], ["Ca", "4i", 0.0892, 0, 0.7073]], "relaxed_in": "r²SCAN", "starting_structure": "a calculated one from the Alexandria database"}, "ground_state": {"method": "r²SCAN", "program": "dft", "energy_above_hull_meV_per_atom": 58, "magnetic_order": "antiferromagnetic"}, "notes_on_the_results": {"notes": ["The DFT code has no result, since this run didn't finish.", "The remaining notes are on the crystal's structure and ground state.", "DFT often gives a metal weak moments that the real one lacks, so this one's may not be real.", "In its magnetic order, a distortion shifts atoms by up to 0.04 Å, which is averaged out in the structure that is given."]}, "run_times": {"this_calculation": ["r²SCAN single point with density of states, with its SCF unconverged, 2 runs (44 atoms, 243 k-points, 768-point k-mesh for the density of states, spin-polarised): 83 min to 2.3 h each on 32 vCPUs (Intel Xeon).", "r²SCAN single point with density of states, out of memory (44 atoms, 243 k-points, 768-point k-mesh for the density of states, spin-polarised): 5 s on 32 vCPUs (Intel Xeon).", "Together these used 119 vCPU-hours."]}}